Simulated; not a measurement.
{"formula": "CuAs2O4", "space_group": "P4_2/mbc", "property": "the elastic constants, and the bulk, shear and Young's moduli", "method": {"name": "small strains, starting from the crystal as relaxed in PBE+D3", "program": "our DFT code", "run_in": "PBE+D3", "as_run": ["Our DFT code strained the relaxed crystal, in PBE+D3."], "by_quantity": ["bulk modulus: PBE+D3, Hill's mean"], "in_general": "The cell is strained slightly along each independent direction, its atoms are relaxed, and the elastic constants are read from the stresses, in the ground state's own method and magnetic order. The moduli are Hill's means for a dense polycrystal at 0 K. They say how a perfect crystal gives at first, and nothing of when it yields or breaks. Our DFT code, VASP or ABINIT gives the forces and stresses, and our own scripts fit the constants to them. Outside our DFT code they also relax the atoms, and they correct VASP's stress for its cutoff."}, "notes": ["Our DFT code strained the relaxed crystal, in PBE+D3."], "caution": "Some of these results are doubtful; see the notes after them.", "values": {"bulk_modulus_in_GPa": 31, "shear_modulus_in_GPa": 10, "Young's_modulus_in_GPa": 26}, "structure": {"cell": {"a": 8.698, "c": 5.612}, "sites": [["Cu", "4d", 0, 0.5, 0.25], ["As", "8h", 0.1586, 0.2025, 0], ["O", "8g", 0.2034, 0.7034, 0.25], ["O", "8h", 0.1236, 0.4055, 0]], "relaxed_in": "PBE+D3", "starting_structure": "a measured one from the Crystallography Open Database"}, "notes_on_the_results": {"notes": ["Elastic constants in GPa (atoms relaxed under strains of about 1%, x along a and y in the plane of a and b, averaged over magnetic domains): C₁₁ = 29.8, C₁₂ = 27.2, C₁₃ = 15.8, C₃₃ = 136, C₄₄ = 4.2, C₆₆ = 23.0.", "A polycrystal, by Hill's mean: bulk modulus 31.0 GPa, shear modulus 9.6 GPa, Young's modulus 26.2 GPa, Poisson's ratio 0.36. The crystal is so anisotropic that the mean is only a rough guide, since Reuss's and Voigt's bounds put the shear modulus between 3.8 and 15.4 GPa."]}, "run_times": {"this_calculation": ["Our DFT code, PBE+D3 relaxation in a fixed cell for the elastic constants, 7 runs (56 atoms, 72 k-points, spin-polarised): from 38 s (1 step) to 3.4 min (7 steps) on 16 vCPUs, summing to 19 min.", "Our DFT code, PBE+D3 single point for the elastic constants (56 atoms, 72 k-points, spin-polarised): 34 s on 16 vCPUs (Intel Xeon).", "Together these used 5.1 vCPU-hours."]}}